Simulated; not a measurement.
{"material": "amorphous Hf₅₃Al₃₉Ti₈ oxide", "nominal_atomic_percent": {"Al": 13.9, "Hf": 18.89, "O": 64.35, "Ti": 2.85}, "how_its_cells_were_made": "The learned potential PET-MAD-S 1.6 cooled 6 melts of about 100 atoms (starting temperature 4200 to 4500 K) at 92 to 98 K/ps, with its pressure corrected to DFT's, to 45% of their starting temperature, and then to 300 K in a few ps. VASP, in r²SCAN+rVV10 without spin, then relaxed each glass's atoms and volume at 0 K. Springs kept the hot anions from pairing. So fast a quench leaves more disorder than a real glass has, and the composition may really crystallise or unmix.", "cell": "Number 5 of 6. One cell's values scatter about the glass's.", "atoms_in_the_cell": {"Al": 14, "Hf": 19, "O": 65, "Ti": 3}, "structure": {"method": "A learned potential's quench, last relaxed in r²SCAN+rVV10 by our DFT code.", "cubic_cell_side_angstrom": 10.504, "positions_angstrom": {"Al": [[3.77, 8.23, 4.65], [0.94, 8.66, 5.47], [8.06, 8.9, 6.97], [7.55, 5.2, 3.59], [9.86, 2.89, 5.0], [10.28, 6.09, 1.87], [1.2, 5.54, 4.69], [6.16, 9.0, 9.8], [5.55, 6.17, 4.9], [8.84, 10.24, 4.78], [8.79, 3.97, 1.18], [5.96, 7.07, 1.41], [3.3, 8.23, 10.4], [5.79, 2.99, 2.51]], "Hf": [[9.37, 1.73, 7.84], [9.33, 5.94, 6.44], [1.1, 8.74, 2.48], [1.73, 3.0, 2.11], [3.41, 5.86, 7.54], [0.6, 4.64, 9.88], [6.87, 2.12, 5.13], [4.42, 1.16, 7.79], [4.38, 3.9, 10.5], [3.98, 0.63, 2.58], [1.79, 3.01, 7.45], [6.37, 4.43, 7.2], [8.54, 9.04, 1.24], [6.81, 1.69, 0.01], [4.73, 8.53, 7.33], [3.16, 5.83, 2.27], [8.81, 6.61, 9.4], [1.72, 0.71, 10.42], [3.63, 3.33, 4.65]], "O": [[7.89, 2.2, 8.96], [0.12, 2.49, 3.38], [0.09, 4.28, 1.43], [6.71, 8.57, 8.06], [7.5, 5.74, 5.28], [8.65, 5.37, 2.29], [5.12, 2.02, 4.04], [5.11, 2.11, 9.56], [5.34, 4.31, 5.3], [6.87, 8.41, 2.35], [7.2, 3.47, 3.51], [6.27, 3.61, 0.85], [9.4, 8.58, 9.88], [4.78, 9.9, 8.94], [8.46, 2.23, 1.37], [7.77, 5.65, 7.88], [8.85, 4.67, 10.11], [2.19, 8.77, 4.19], [0.08, 6.45, 0.09], [8.37, 10.32, 2.87], [5.53, 8.02, 5.25], [5.67, 1.3, 1.77], [4.69, 5.86, 0.85], [7.26, 7.36, 0.1], [10.39, 5.51, 8.09], [2.38, 4.51, 8.75], [2.33, 4.75, 6.08], [4.62, 9.47, 3.53], [3.36, 2.34, 6.39], [6.15, 6.13, 3.1], [10.5, 0.4, 9.06], [10.45, 9.63, 4.35], [2.52, 7.56, 1.34], [8.75, 0.02, 6.78], [4.91, 4.58, 8.61], [5.25, 6.19, 6.78], [3.13, 2.02, 0.84], [8.04, 8.6, 5.2], [1.14, 6.43, 3.02], [10.16, 4.65, 5.0], [0.25, 2.91, 8.86], [9.28, 7.77, 7.55], [2.67, 1.8, 3.55], [3.64, 7.37, 8.86], [0.45, 6.95, 5.55], [6.77, 0.17, 4.9], [3.87, 6.52, 4.05], [0.52, 1.84, 1.0], [8.83, 1.52, 4.49], [2.57, 1.5, 8.66], [4.97, 8.42, 0.52], [1.86, 9.2, 9.77], [3.17, 7.62, 6.32], [0.32, 2.25, 6.34], [8.33, 3.19, 6.33], [10.37, 10.13, 1.48], [4.29, 10.18, 6.43], [4.25, 3.89, 2.54], [7.23, 10.21, 10.5], [2.41, 4.53, 0.76], [1.0, 9.29, 7.07], [2.14, 4.39, 3.64], [9.77, 7.77, 2.17], [5.95, 2.3, 6.94], [2.49, 10.14, 1.6]], "Ti": [[9.63, 1.22, 2.42], [0.29, 9.15, 8.69], [6.5, 9.11, 4.02]]}}, "density": {"method": "The volume that VASP's r²SCAN+rVV10 gave after the learned potential's quench.", "known_error": "It was 4% from the measured density (root mean square) in 45 oxide glasses and dense films.", "g_per_cm3": 7.1}, "thermal_conductivity": {"method": "Calculated by the harmonic theory of Allen and Feldman, in r²SCAN+rVV10 without spin, by our plane-wave PAW DFT code. That relaxed the cell's atoms again at its volume, to 0.003 eV/Å, and found its force constants by perturbation theory, at 500 eV and Γ. They were interpolated to 4×4×4 wavevectors, with the long-ranged forces of the Born charges. A mode's diffusivity sums its couplings to the others by the heat flux, and we gave that sum's delta function a Gaussian's standard deviation of 1.3 meV, which is four spacings of the lower half of the modes. The modes have Bose–Einstein statistics, and the structure is frozen at every temperature. Anharmonicity, the long free paths of sound waves, any electrons' heat and a film's interfaces are left out.", "known_error": "It usually reads low, and it failed its check on films. For about 55 bulk oxide glasses at room temperature, it gave a median 0.8 of the measured value, and 0.65 to 1.1 for eight in ten. About a quarter of those were measured as diffusivities, which we multiplied by our own heat capacities. For 19 oxide and nitride films the median was 0.8 too, but that range was 0.5 to 1.6, and it predicted the changes between one laboratory's films no better than assuming none. In–Zn and In–Ga–Zn oxides read 0.45 to 0.75, and no oxide of Hf or Zr could be checked. Other temperatures are nearly unchecked, and the cold values can be much lower still, as Si₃N₄'s was at 100 K.", "at_300_k_w_per_m_k": 0.915, "along_x_y_and_z_at_300_k_w_per_m_k": [0.902, 0.879, 0.963], "by_temperature_w_per_m_k": {"100 K": 0.388, "150 K": 0.572, "200 K": 0.721, "250 K": 0.832, "300 K": 0.915, "400 K": 1.02, "500 K": 1.08, "600 K": 1.12}}, "dielectric_response": {"method": "Perturbation theory in r²SCAN+rVV10 by our DFT code, on a shifted 2×2×2 mesh, with the ions' part from the harmonic modes at Γ. One soft mode can dominate that part in a cell.", "known_error": "These weren't themselves checked against measurements. In 356 oxide cells both constants were a median 2% above those of a method in VASP, whose static constant erred by about 25% against measured oxides. That one was 1.6 to 1.8 times too high for five of nine films with much La or Zr, and only 0.4 to 0.6 of the four highest measured constants, those of Nb₂O₅, SrTa₂O₆, LaLuO₃ and a bismuth borate.", "electronic_dielectric_constant": 3.98, "static_dielectric_constant": 15.9, "mean_born_charges_e": {"Al": 3.04, "Hf": 4.85, "O": -2.28, "Ti": 4.48}}, "run_times": ["r²SCAN+rVV10 relaxation, perturbation theory with a field and Allen–Feldman sums in our DFT code (101 atoms): 693 s on 16 vCPUs (AMD EPYC)."]}